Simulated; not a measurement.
{"formula": "La6Se5", "space_group": "C2/m", "property": "plasma frequency and Fermi velocity", "method": {"name": "r²SCAN+rVV10", "program": "The DFT code and BoltzTraP2 26.3.1", "known_error": "In our tests on 28 metals, its plasma frequencies missed the measured ones by 13% in the median and were mostly too high, most of all in the magnets Fe and FeSn, at 1.7 and 2.6 times the measured."}, "notes": ["BoltzTraP2 interpolated the bands from 1241 irreducible k-points. The sums over the Fermi surface are at 300 K, without spin–orbit coupling. The plasma frequency is Drude's, unscreened. All electrons are taken to have one mean free path λ, which isn't calculated. Correlations that make electrons heavier are left out."], "structure": {"cell": {"a": 7.43, "b": 12.809, "c": 7.399, "beta": 109.49}, "sites": [["La", "4i", 0.2504, 0, 0.7545], ["La", "8j", 0.2498, 0.1677, 0.2492], ["Se", "2a", 0, 0, 0], ["Se", "4g", 0, 0.3316, 0], ["Se", "4h", 0, 0.1655, 0.5]], "relaxed_in": "r²SCAN+rVV10", "starting_structure": "a calculated one from the Alexandria database"}, "values": {"plasma_frequency_eV": 2.64, "rms_fermi_velocity_1e5_m_per_s": 3.67, "resistivity_times_mean_free_path_1e-16_ohm_m2": 27.4, "lowest_plasma_frequency_eV": 2.22, "highest_plasma_frequency_eV": 2.98, "resistivity_times_mean_free_path_along_best_axis_1e-16_ohm_m2": 23.0, "resistivity_times_mean_free_path_along_worst_axis_1e-16_ohm_m2": 38.2}, "ground_state": {"method": "r²SCAN+rVV10", "program": "dft", "energy_above_hull_meV_per_atom": 48, "magnetic_order": "none"}, "notes_on_the_results": {"notes": ["The plasma frequency is 2.98 eV at 10° from a, 2.67 along b and 2.22 at 10° from the normal to the ab plane, with a root mean square of 2.64. On their own k-mesh, these sums have 0.60 states per eV and atom at the Fermi level.", "The resistivity times λ is 23.0 × 10⁻¹⁶ Ω m² at 11° from a, 25.1 along b and 38.2 at 11° from the normal to the ab plane, with a harmonic mean of 27.4."]}, "run_times": {"this_property": ["r²SCAN+rVV10 single point with band energies, 7 runs (11 atoms, 135 k-points): from 18 s (bands at 77 k-points) to 82 s (bands at 1,241 k-points) on 16 vCPUs, summing to 4.5 min.", "BoltzTraP2, band interpolation and Boltzmann transport, 4 runs (11 atoms, 6 bands): from 2 s (77 irreducible k-points) to 6 s (1,241 irreducible k-points) on 4 vCPUs (Intel Xeon), summing to 13 s.", "Together these used 73 vCPU-minutes."]}}